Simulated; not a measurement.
{"formula": "Ti5Mo", "space_group": "P4/mmm", "property": "plasma frequency and Fermi velocity", "method": {"name": "r²SCAN", "program": "The DFT code and BoltzTraP2 26.3.1", "known_error": "In our tests on 28 metals, its plasma frequencies missed the measured ones by 13% in the median and were mostly too high, most of all in the magnets Fe and FeSn, at 1.7 and 2.6 times the measured."}, "notes": ["BoltzTraP2 interpolated the bands from 252 irreducible k-points. The sums over the Fermi surface are at 300 K, without spin–orbit coupling. The plasma frequency is Drude's, unscreened. All electrons are taken to have one mean free path λ, which isn't calculated. Correlations that make electrons heavier are left out.", "These are the figures of the magnetic order that is given, and can change much with that order.", "The remaining notes are on the crystal's structure and ground state.", "r²SCAN can give a metal moments that are too large, or that the real one lacks, and can choose the wrong order."], "caution": "The crystal's structure or ground state is in some doubt; see the notes after the results.", "values": {"plasma_frequency_eV": 3.74, "rms_fermi_velocity_1e5_m_per_s": 2.44, "resistivity_times_mean_free_path_1e-16_ohm_m2": 9.58, "lowest_plasma_frequency_eV": 2.39, "highest_plasma_frequency_eV": 4.26, "resistivity_times_mean_free_path_along_best_axis_1e-16_ohm_m2": 7.39, "resistivity_times_mean_free_path_along_worst_axis_1e-16_ohm_m2": 23.7}, "structure": {"cell": {"a": 3.161, "c": 10.239}, "sites": [["Ti", "1a", 0, 0, 0], ["Ti", "2g", 0, 0, 0.3546], ["Ti", "2h", 0.5, 0.5, 0.1743], ["Mo", "1d", 0.5, 0.5, 0.5]], "relaxed_in": "r²SCAN", "starting_structure": "a calculated one from the Alexandria database"}, "ground_state": {"method": "r²SCAN", "program": "dft", "energy_above_hull_meV_per_atom": 80, "magnetic_order": "antiferromagnetic"}, "notes_on_the_results": {"notes": ["The plasma frequency is 4.26 eV in the ab plane and 2.39 along c, with a root mean square of 3.74. On their own k-mesh, these sums have 1.54 states per eV and atom at the Fermi level.", "The resistivity times λ is 7.39 × 10⁻¹⁶ Ω m² in the ab plane and 23.7 along c, with a harmonic mean of 9.58.", "The remaining notes are on the crystal's structure and ground state.", "Another structure of this formula, one from Alexandria in space group P-1, lies 47 meV per atom below the crystal."]}, "run_times": {"this_property": ["r²SCAN single point with band energies, 5 runs (12 atoms, 432 k-points, spin-polarised): from 18 s (bands at 50 k-points) to 91 s (bands at 320 k-points) on 16 vCPUs, summing to 4.0 min.", "BoltzTraP2, band interpolation and Boltzmann transport, 3 runs (12 atoms, 28 bands): from 5 s (50 irreducible k-points) to 6 s (115 irreducible k-points) on 4 vCPUs (AMD EPYC), summing to 16 s.", "Together these used 66 vCPU-minutes."]}}